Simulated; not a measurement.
{"material": "amorphous SiO₂/largely crystalline HfO₂ with an oxide layer of 75% Zr and 25% Y", "family": "dipole layers between amorphous silica and largely crystalline hafnia", "design": {"dopant": "Y", "codopant": "Zr", "share": 75}, "added_cations_1e14_per_cm2": {"Y": 1.81, "Zr": 5.44}, "method": "Learned potentials made this structure. NEP89 quenched the two films, and PET-MAD relaxed them, and then, with every mass set to 25 u, melted the middle of the stack at 5000 K, held it at 3200 K for 4.5 ps, cooled it to 1400 K in 9 ps and then to 100 K, and relaxed it. r²SCAN at 500 eV (PAW, Γ point, dipole correction) then relaxed it for up to 12 steps, towards 0.12 eV/Å. Atoms tagged 0 stayed where the potentials put them, and those tagged 2 moved as one body. The undoped stacks' and crystalline oxides' values were calculated beforehand in the DFT code, with the same PAW files. A threshold shift is the vacuum step of a blank, which is the same stack with a layer of HfO₂, less this stack's.", "check_against_measurements": "This method missed its check: for six elements, differences between mean shifts were 0.32 V off, where 0.25 was allowed and predicting no change gives 0.44. That supports a large change's direction, and not its size. The other quantities are unchecked. Measured with Y alone, in other stacks: −0.14 V for 0.1 nm of its oxide, and −0.22 V for 0.7 nm (Zheng et al., IEEE Transactions on Electron Devices, 2022). No measured shift was compared for Zr.", "limits": "There is no silicon channel, gate metal or fixed charge, and the layer was put at the interface by hand. The potentials have no explicit long-range electrostatics. PET-MAD's energies favour large dipoles more than r²SCAN's do, so it probably exaggerates differences between layers. The slab's free faces can set its gap. The melt's height is fixed by an assumed volume for each oxide, which the added thickness mostly repeats.", "note": "This is one small glass. Its step scatters from glass to glass by 0.6 to 1.2 V, depending on the layer, so only the mean of many is a prediction. A state's shares are as the DFT code divides it among the atoms, and another division would give other shares.", "zero_of_the_shifts": "The blank only adds HfO₂ to HfO₂, which should shift nothing, yet its vacuum step lies 0.26 ± 0.05 V from that of the stack with no layer, for an unknown cause. So the zero of these shifts is unsure by about that much, and those from the blank were mostly more negative than the measured ones. This layer's mean shift is negative from the blank and positive from the stack with no layer, so the calculation doesn't show which way it moves a threshold.", "threshold_shift_of_all_cells_V": {"mean": -0.12, "standard_error": 0.061, "cells": 127, "mean_from_the_stack_with_no_layer": 0.141}, "r2SCAN": {"vacuum_step_hafnia_less_silica_eV": -1.775, "slab_gap_eV": 4.194, "highest_filled_state_shares": {"O": 0.94, "Si": 0.0, "Hf": 0.03, "Zr": 0.02, "Y": 0.01}, "lowest_empty_state_shares": {"O": 0.39, "Si": 0.0, "Hf": 0.61, "Zr": 0.0, "Y": 0.0}, "threshold_shift_V": 0.859, "largest_force_left_eV_per_angstrom": 0.047, "dopants": {"Y": {"effective_coordination_number": 5.57, "oxygen_bond_angstrom": 2.262, "share_of_its_oxygens_on_Si": 0.33, "share_of_its_oxygens_on_Hf": 0.5}, "Zr": {"effective_coordination_number": 5.07, "oxygen_bond_angstrom": 2.071, "share_of_its_oxygens_on_Si": 0.52, "share_of_its_oxygens_on_Hf": 0.41}}, "Si_O_Si_bridges": 39, "oxygens_on_one_Si": 18, "O_O_bonds": 0}, "structure_from_the_learned_potentials": {"cell_angstrom": [10.5, 10.5, 30.0], "elements": "O O O O O O O O O O Si O O Si O Si O Si Si Si O O Si O Si Si O O O O O O O O O Si Si Si Si O O O O Si Si Si Si O O O O O O Si O Si Si Si O Si Si O O O Si O O O O O O O O O Hf O O Hf O O O O Hf Hf O Hf Hf O O O O O O O Hf Hf Hf O O O Hf O O O O Hf O O O O O Hf Hf O O O O Hf O O O Hf Hf O O Hf Hf O O O Hf O Hf O O Hf Hf O Hf O Hf O O O O O O O O O Zr O Zr Zr Zr Zr O O O O O O Zr Y Y O O", "tags": "11111101011001100110110011000111111010000000110010101101010001010100000021221212222211112112111112211221111222121222221121212211222221111121221111111111111111111111111", "positions_angstrom": [[3.901, 3.896, 12.583], [2.003, 5.728, 12.263], [9.666, 10.145, 11.173], [1.45, 0.406, 10.028], [9.826, 4.244, 10.828], [10.157, 0.901, 17.378], [4.453, 9.65, 7.074], [1.702, 7.638, 14.619], [8.537, 1.467, 6.625], [8.73, 6.659, 11.254], [3.601, 5.445, 12.191], [7.376, 3.233, 5.312], [0.946, 4.693, 7.314], [3.643, 2.321, 12.778], [6.008, 10.477, 10.863], [6.876, 3.673, 9.235], [5.668, 2.308, 6.837], [5.623, 0.308, 14.044], [1.74, 1.924, 10.504], [7.638, 4.477, 6.353], [7.39, 4.763, 10.265], [6.958, 2.123, 9.739], [7.037, 1.801, 6.097], [3.736, 7.984, 9.133], [0.488, 10.034, 17.664], [10.456, 10.29, 9.81], [4.227, 7.091, 6.726], [0.634, 2.072, 6.905], [2.06, 8.692, 7.207], [7.628, 8.821, 12.285], [2.518, 1.454, 16.775], [4.078, 5.791, 10.669], [7.227, 0.391, 13.981], [0.742, 2.331, 11.719], [8.766, 2.251, 12.396], [10.15, 5.696, 7.337], [8.284, 7.316, 12.668], [1.544, 3.213, 7.643], [5.978, 0.838, 9.484], [6.539, 0.26, 5.72], [0.088, 8.867, 9.039], [5.784, 6.479, 8.702], [7.687, 3.846, 7.851], [4.573, 2.698, 7.963], [6.055, 9.145, 11.796], [4.788, 6.994, 9.881], [0.469, 8.68, 7.457], [9.09, 5.178, 6.212], [5.61, 7.859, 10.971], [5.279, 3.87, 8.877], [5.221, 9.467, 13.146], [10.352, 9.984, 6.682], [3.153, 1.835, 11.305], [2.631, 6.808, 15.675], [9.738, 0.863, 8.812], [9.972, 3.263, 12.092], [5.798, 6.813, 7.095], [8.883, 5.406, 10.266], [4.536, 1.378, 8.919], [9.944, 0.983, 7.212], [3.575, 8.362, 7.544], [6.56, 8.756, 17.321], [6.461, 5.6, 6.266], [10.099, 8.636, 17.864], [6.073, 9.755, 6.937], [5.001, 1.579, 13.233], [9.519, 5.755, 8.831], [6.605, 8.215, 6.785], [3.15, 3.108, 7.302], [6.627, 10.364, 8.352], [1.504, 2.949, 9.231], [10.481, 7.232, 6.94], [4.632, 1.403, 22.871], [1.218, 9.778, 16.238], [1.13, 8.124, 24.26], [1.128, 9.378, 22.677], [4.583, 2.502, 17.476], [6.379, 5.54, 23.16], [0.716, 5.259, 18.898], [1.132, 6.653, 22.873], [6.378, 4.165, 24.63], [8.126, 9.38, 22.678], [9.88, 5.541, 23.16], [4.632, 2.873, 24.262], [6.647, 8.284, 20.094], [0.866, 3.913, 20.503], [8.77, 2.069, 18.388], [0.895, 3.081, 15.732], [8.13, 6.656, 22.87], [6.636, 6.001, 16.693], [8.154, 6.165, 19.088], [1.133, 4.127, 22.68], [9.635, 8.27, 20.614], [6.319, 0.086, 21.118], [2.858, 6.226, 18.84], [1.049, 9.401, 20.622], [3.201, 1.457, 18.743], [2.882, 1.725, 24.688], [2.88, 4.166, 24.639], [2.57, 4.4, 17.538], [8.128, 4.575, 20.465], [9.875, 1.726, 24.688], [2.882, 6.976, 24.688], [6.348, 5.268, 21.106], [4.262, 7.707, 19.265], [10.042, 6.957, 19.274], [7.848, 0.257, 18.884], [6.379, 9.416, 24.636], [8.13, 1.408, 22.862], [4.63, 6.655, 22.869], [2.936, 10.217, 20.997], [9.878, 0.29, 23.161], [4.73, 4.171, 20.484], [6.379, 6.974, 24.687], [9.88, 6.976, 24.686], [4.636, 9.379, 22.675], [4.627, 4.128, 22.679], [2.88, 0.29, 23.16], [2.262, 5.263, 15.112], [9.548, 3.047, 20.16], [1.129, 1.403, 22.877], [4.807, 9.352, 20.471], [4.632, 8.124, 24.26], [9.944, 0.162, 21.028], [2.88, 9.417, 24.629], [8.13, 2.874, 24.256], [6.145, 0.204, 17.347], [4.844, 5.272, 18.743], [8.13, 4.132, 22.674], [6.384, 1.723, 24.685], [8.129, 8.125, 24.261], [9.878, 4.168, 24.632], [6.382, 0.288, 23.16], [2.867, 5.068, 20.722], [4.307, 2.363, 20.162], [0.472, 4.649, 16.86], [8.084, 9.688, 20.543], [1.519, 7.557, 19.862], [1.13, 2.876, 24.264], [5.048, 4.218, 15.385], [2.881, 5.538, 23.165], [9.875, 9.418, 24.633], [9.925, 5.513, 21.032], [7.088, 3.343, 19.3], [9.301, 3.766, 17.438], [9.725, 7.505, 13.429], [2.635, 2.036, 14.064], [4.194, 7.105, 15.865], [5.192, 0.213, 15.588], [10.217, 4.206, 13.371], [6.216, 7.131, 18.376], [1.679, 2.461, 19.579], [8.835, 0.342, 12.842], [5.637, 6.098, 14.839], [0.693, 5.875, 13.713], [3.28, 3.315, 16.042], [4.699, 10.473, 18.768], [1.557, 10.28, 18.844], [7.295, 1.863, 16.981], [4.426, 6.303, 13.254], [1.956, 6.938, 17.161], [10.194, 0.065, 14.272], [1.149, 1.185, 15.291], [6.321, 3.852, 17.26], [10.28, 8.308, 15.458], [10.22, 6.092, 15.728], [7.256, 6.571, 13.644]]}, "structure_after_r2SCAN": {"cell_angstrom": [10.5, 10.5, 30.0], "elements": "O O O O O O O O O O Si O O Si O Si O Si Si Si O O Si O Si Si O O O O O O O O O Si Si Si Si O O O O Si Si Si Si O O O O O O Si O Si Si Si O Si Si O O O Si O O O O O O O O O Hf O O Hf O O O O Hf Hf O Hf Hf O O O O O O O Hf Hf Hf O O O Hf O O O O Hf O O O O O Hf Hf O O O O Hf O O O Hf Hf O O Hf Hf O O O Hf O Hf O O Hf Hf O Hf O Hf O O O O O O O O O Zr O Zr Zr Zr Zr O O O O O O Zr Y Y O O", "tags": "11111101011001100110110011000111111010000000110010101101010001010100000021221212222211112112111112211221111222121222221121212211222221111121221111111111111111111111111", "positions_angstrom": [[3.864, 4.03, 12.627], [2.056, 5.944, 12.236], [9.681, 10.224, 11.18], [1.457, 0.435, 10.069], [9.893, 4.365, 10.85], [10.182, 1.297, 17.275], [4.453, 9.65, 7.074], [1.75, 8.0, 14.497], [8.537, 1.467, 6.625], [8.717, 6.74, 11.224], [3.633, 5.573, 12.184], [7.376, 3.233, 5.312], [0.946, 4.693, 7.314], [3.654, 2.444, 12.765], [5.961, 10.532, 10.876], [6.876, 3.673, 9.235], [5.668, 2.308, 6.837], [5.66, 0.457, 14.015], [1.739, 1.965, 10.523], [7.638, 4.477, 6.353], [7.418, 4.753, 10.273], [6.965, 2.122, 9.734], [7.037, 1.801, 6.097], [3.736, 7.984, 9.133], [0.507, 10.431, 17.606], [10.472, 10.304, 9.81], [4.227, 7.091, 6.726], [0.634, 2.072, 6.905], [2.06, 8.692, 7.207], [7.638, 8.956, 12.224], [2.52, 1.862, 16.793], [4.127, 5.808, 10.654], [7.266, 0.533, 13.938], [0.75, 2.408, 11.741], [8.809, 2.466, 12.472], [10.15, 5.696, 7.337], [8.337, 7.494, 12.607], [1.544, 3.213, 7.643], [5.978, 0.838, 9.484], [6.539, 0.26, 5.72], [0.088, 8.867, 9.039], [5.784, 6.479, 8.702], [7.687, 3.846, 7.851], [4.573, 2.698, 7.963], [6.048, 9.213, 11.806], [4.812, 7.03, 9.882], [0.469, 8.68, 7.457], [9.09, 5.178, 6.212], [5.61, 7.925, 10.972], [5.279, 3.87, 8.877], [5.265, 9.563, 13.188], [10.352, 9.984, 6.682], [3.165, 1.943, 11.3], [2.699, 7.221, 15.57], [9.738, 0.863, 8.812], [10.051, 3.431, 12.138], [5.798, 6.813, 7.095], [8.884, 5.455, 10.27], [4.536, 1.378, 8.919], [9.944, 0.983, 7.212], [3.575, 8.362, 7.544], [6.611, 9.211, 17.346], [6.461, 5.6, 6.266], [10.126, 9.035, 17.786], [6.073, 9.755, 6.937], [5.026, 1.7, 13.174], [9.519, 5.755, 8.831], [6.605, 8.215, 6.785], [3.15, 3.108, 7.302], [6.627, 10.364, 8.352], [1.504, 2.949, 9.231], [10.481, 7.232, 6.94], [4.655, 1.91, 22.834], [1.29, 10.153, 16.215], [1.152, 8.632, 24.224], [1.15, 9.886, 22.64], [4.638, 2.844, 17.406], [6.401, 6.047, 23.123], [0.771, 5.732, 18.846], [1.155, 7.16, 22.836], [6.401, 4.672, 24.593], [8.149, 9.888, 22.641], [9.902, 6.049, 23.123], [4.654, 3.38, 24.225], [6.671, 8.756, 20.094], [0.905, 4.404, 20.465], [8.824, 2.519, 18.345], [1.03, 3.5, 15.694], [8.152, 7.163, 22.833], [6.632, 6.414, 16.686], [8.188, 6.627, 19.047], [1.155, 4.634, 22.644], [9.666, 8.765, 20.547], [6.343, 0.58, 21.079], [2.892, 6.713, 18.79], [1.064, 9.88, 20.592], [3.235, 1.9, 18.732], [2.904, 2.232, 24.651], [2.902, 4.673, 24.602], [2.65, 4.815, 17.513], [8.163, 5.041, 20.417], [9.897, 2.234, 24.651], [2.904, 7.484, 24.651], [6.382, 5.738, 21.063], [4.295, 8.179, 19.229], [10.073, 7.42, 19.236], [7.89, 0.712, 18.841], [6.402, 9.924, 24.599], [8.153, 1.915, 22.825], [4.652, 7.162, 22.832], [2.96, 10.728, 20.948], [9.9, 0.798, 23.124], [4.726, 4.682, 20.47], [6.401, 7.481, 24.65], [9.902, 7.483, 24.649], [4.658, 9.887, 22.638], [4.649, 4.635, 22.642], [2.902, 0.798, 23.123], [2.326, 5.656, 15.078], [9.608, 3.536, 20.125], [1.151, 1.91, 22.84], [4.842, 9.82, 20.44], [4.654, 8.632, 24.223], [9.962, 0.655, 20.992], [2.902, 9.925, 24.592], [8.152, 3.382, 24.22], [6.174, 0.666, 17.325], [4.86, 5.739, 18.723], [8.152, 4.64, 22.638], [6.407, 2.231, 24.648], [8.151, 8.632, 24.224], [9.901, 4.675, 24.595], [6.404, 0.795, 23.123], [2.877, 5.582, 20.705], [4.389, 2.88, 20.075], [0.569, 5.069, 16.817], [8.097, 10.167, 20.511], [1.542, 8.039, 19.807], [1.152, 3.383, 24.228], [5.073, 4.595, 15.371], [2.903, 6.045, 23.128], [9.897, 9.925, 24.596], [9.949, 6.01, 20.991], [7.2, 3.791, 19.224], [9.422, 4.163, 17.387], [9.781, 7.769, 13.328], [2.66, 2.19, 14.051], [4.254, 7.557, 15.709], [5.248, 0.492, 15.565], [10.35, 4.424, 13.369], [6.259, 7.577, 18.356], [1.745, 2.939, 19.597], [8.883, 0.538, 12.814], [5.684, 6.446, 14.792], [0.734, 6.17, 13.653], [3.297, 3.7, 16.01], [4.725, 10.922, 18.75], [1.53, 10.737, 18.813], [7.349, 2.305, 16.936], [4.499, 6.458, 13.19], [2.047, 7.372, 17.069], [10.23, 0.34, 14.256], [1.15, 1.549, 15.302], [6.329, 4.26, 17.228], [10.376, 8.68, 15.356], [10.29, 6.463, 15.655], [7.343, 6.767, 13.63]]}, "run_times": ["melt and quench of 2 cells with the learned potential PET-MAD, 64 runs (167 atoms): 2,131 to 6,857 s each on 4 vCPUs (AMD EPYC, Intel Xeon).", "r²SCAN relaxation, 127 runs (167 atoms): 118 to 1,053 s each on 16 vCPUs (AMD EPYC, Intel Xeon).", "HSE06 single point, 4 runs (167 atoms): 379 to 1,100 s each on 16 vCPUs (AMD EPYC)."]}